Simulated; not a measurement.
{"formula": "Tl2U3O8(TeO3)2", "space_group": "P-1", "property": "refractive index and optical absorption", "method": {"name": "r²SCAN with spin–orbit coupling, by independent particles, with the shift that would give HSE06's gap without the coupling, and without excitons, local fields or phonons", "program": "dft", "known_error": "In our tests it missed 15 measured gaps of compounds of Tl, Pb or Bi by 0.4 eV on average, mostly too low, and eight refractive indices were 4% too high."}, "notes": ["Each transition is smeared by 0.1 eV, which limits how well an onset is placed.", "The onsets share the error of HSE06's gap.", "The remaining notes are on the crystal's structure and ground state.", "Where empty 5f levels set the gap, that in r²SCAN can be far narrower than a hybrid functional's, and we haven't tested it against measurement.", "With spin–orbit coupling a gap in r²SCAN is usually too narrow, so it needn't be nearer the real one than the gap without."], "values": {"refractive_index_at_long_wavelengths": 1.99, "electronic_permittivity": 3.95, "refractive_index_at_589_nm": 2.04, "refractive_index_at_589_nm_by_polarisation": {"nearly perpendicular to the ab plane": 1.98, "at 41° from a": 2.05, "at 32° from b": 2.09}, "birefringence_at_long_wavelengths": 0.11, "birefringence_at_589_nm": 0.111, "abbe_number": 24, "onset_of_direct_absorption_at_1_per_μm_eV": 3.59, "onset_above_band_gap_eV": 0.13, "onset_of_direct_absorption_at_10_per_μm_eV": 4.15, "direct_absorption_at_589_nm_per_μm": 0, "efficiency_of_an_ideal_solar_cell_0.5_μm_thick_by_direct_absorption_percent": 0.9}, "structure": {"cell": {"a": 7.004, "b": 7.154, "c": 8.122, "alpha": 105.92, "beta": 101.57, "gamma": 99}, "sites": [["Tl", "2i", 0.2963, 0.6136, 0.1654], ["U", "1a", 0, 0, 0], ["U", "2i", 0.3978, 0.8296, 0.7634], ["Te", "2i", 0.1601, 0.318, 0.4843], ["O", "2i", 0.0398, 0.2183, 0.9255], ["O", "2i", 0.0361, 0.7951, 0.7338], ["O", "2i", 0.1961, 0.5854, 0.4877], ["O", "2i", 0.3191, 0.9888, 0.0261], ["O", "2i", 0.3605, 0.2567, 0.372], ["O", "2i", 0.3816, 0.0352, 0.6753], ["O", "2i", 0.3977, 0.6093, 0.8383]], "relaxed_in": "r²SCAN", "starting_structure": "a guess, made by putting other elements into another crystal's structure, and relaxing or resizing it with learned potentials"}, "ground_state": {"method": "r²SCAN", "program": "dft", "energy_above_hull_meV_per_atom": 0, "magnetic_order": "none"}, "notes_on_the_results": {"notes": ["Every transition is moved up by 1.65 eV, which without the coupling would make the least direct gap 3.88 eV, as in HSE06. The coupling narrows r²SCAN's least direct gap by 0.34 eV, to 1.89 eV, which the shift makes 3.54 eV. It narrows r²SCAN's band gap by 0.35 eV, and the same change turns the 3.81 eV in HSE06 into 3.46 eV.", "Some polarisation reaches 1 per μm at 3.55 eV, and at 4.05 eV all of them do, a spread of 0.50 eV. The first polarisation lies at 12° from a and the last at 22° from b, 86° apart.", "Up to 11 eV, the mean ε₂, smoothed by 0.1 eV, has a peak of 4.5 at 8.4 eV.", "Without the coupling, by the same functional and shift, absorption would reach 1 per μm at 3.96 eV, which is 0.15 eV above its band gap of 3.81 eV; the spread between polarisations would be 0.48 eV; the index at 589 nm would be 2.04; the Abbe number would be 25.3; a film's efficiency would be 0.1%.", "Local fields, which are strong in a molecule or a molecular ion, would lower the index most along its bonds, and can halve the birefringence. With an empty 5f shell, the real absorption can begin far under HSE06's gap. UO₃'s begins about 1 eV under it (Wei et al., Chem. Sci. 16, 6744, 2025), and uranyl salts absorb from 2.5 eV (Skrodzki et al., Sci. Rep. 8, 11629, 2018), though our HSE06 gives UO₂F₂ a gap of 5.0 eV. r²SCAN misplaces the f levels of uranium, so the transitions from or to them are unreliable.", "A uranyl group also absorbs light from about 2.5 eV (Skrodzki et al., 2018, Sci. Rep. 8, 11629), by an excitation within the group, which a band gap leaves out."]}, "run_times": {"this_property": ["r²SCAN single point (21 atoms, 36 k-points): 12 s on 4 vCPUs (AMD EPYC).", "r²SCAN single point (21 atoms, 120 k-points): 25 s on 16 vCPUs (Intel Xeon).", "HSE06 single point with band energies (21 atoms, 36 k-points, bands at 7 k-points): 1.7 min on 32 vCPUs (AMD EPYC).", "r²SCAN+SOC single point with band energies (21 atoms, 36 k-points, with a search for the band edges over many further k-points): 48 s on 16 vCPUs (Intel Xeon).", "r²SCAN+SOC single point with independent-particle optics (21 atoms, 48 k-points, 384-point k-mesh for the optics, 222 empty bands): 28 min on 32 vCPUs (AMD EPYC).", "r²SCAN single point with independent-particle optics, 2 runs (21 atoms, 48 k-points, 203 bands): 54 s (k·p interpolation between the k-points) and 1.8 min (384-point k-mesh for the optics) on 16 vCPUs (Intel Xeon).", "Together these used 17 vCPU-hours."]}}